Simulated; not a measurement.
{"material": "amorphous Hf₇₉Ti₁₂Zr₉ oxide", "nominal_atomic_percent": {"Hf": 26.33, "O": 66.67, "Ti": 4.0, "Zr": 3.0}, "how_its_cells_were_made": "The learned potential PET-MAD-S 1.6 cooled 6 melts of about 100 atoms (starting temperature 3900 to 4500 K) at 87 to 270 K/ps, with its pressure corrected to DFT's, to 45% of their starting temperature, and then to 300 K in a few ps. VASP, in r²SCAN+rVV10 without spin, then relaxed each glass's atoms and volume at 0 K. Springs kept the hot anions from pairing. So fast a quench leaves more disorder than a real glass has, and the composition may really crystallise or unmix.", "cell": "Number 2 of 6. One cell's values scatter about the glass's.", "atoms_in_the_cell": {"Hf": 26, "O": 66, "Ti": 4, "Zr": 3}, "structure": {"method": "A learned potential's quench, last relaxed in r²SCAN+rVV10 by our DFT code.", "cubic_cell_side_angstrom": 10.491, "positions_angstrom": {"Hf": [[7.64, 1.68, 8.09], [8.91, 9.91, 0.96], [0.75, 1.43, 8.64], [4.17, 2.83, 1.0], [2.57, 4.77, 9.38], [8.69, 1.27, 4.22], [4.34, 3.14, 6.35], [8.02, 7.57, 9.22], [1.96, 5.63, 2.19], [0.32, 2.53, 1.79], [5.58, 1.59, 3.71], [4.58, 7.47, 7.78], [1.34, 2.01, 5.57], [7.57, 2.9, 1.22], [6.25, 9.99, 6.12], [9.5, 5.35, 4.01], [2.37, 9.13, 5.58], [2.07, 5.52, 6.0], [3.86, 0.4, 8.29], [7.26, 7.04, 5.88], [9.81, 9.62, 6.7], [9.46, 5.58, 0.92], [10.35, 8.49, 3.61], [6.45, 8.68, 2.94], [6.52, 4.78, 8.4], [5.8, 5.94, 0.9]], "O": [[7.61, 9.41, 9.8], [0.23, 9.62, 1.92], [2.17, 6.01, 4.09], [7.0, 10.15, 1.61], [9.51, 3.51, 0.53], [8.07, 9.01, 6.09], [2.96, 1.87, 7.29], [6.45, 8.24, 7.53], [2.44, 3.79, 1.52], [5.42, 8.17, 1.18], [3.66, 6.41, 1.26], [7.73, 6.73, 0.63], [6.03, 0.41, 8.1], [10.46, 6.7, 2.51], [5.57, 4.13, 1.95], [1.14, 0.18, 6.79], [8.19, 4.76, 2.43], [7.93, 1.25, 6.12], [5.85, 1.71, 1.49], [8.05, 6.05, 7.54], [1.77, 8.31, 0.37], [2.51, 3.58, 5.32], [2.54, 0.6, 4.75], [10.47, 2.37, 4.09], [5.88, 6.56, 9.36], [7.69, 5.03, 5.02], [1.09, 5.74, 0.24], [3.04, 7.29, 6.38], [5.21, 3.69, 4.59], [1.13, 5.7, 7.98], [9.83, 8.15, 8.05], [0.24, 2.83, 7.14], [5.93, 8.26, 4.92], [9.41, 0.6, 8.16], [6.2, 6.42, 3.02], [3.8, 1.94, 2.9], [1.79, 1.13, 1.84], [8.26, 3.58, 8.17], [5.6, 5.91, 6.8], [3.38, 4.65, 7.48], [7.0, 0.05, 4.13], [1.55, 3.07, 9.54], [0.02, 5.1, 5.73], [9.52, 5.89, 9.39], [7.3, 2.7, 3.46], [9.7, 8.15, 0.03], [7.0, 4.38, 10.37], [0.04, 0.83, 0.03], [8.96, 7.15, 4.6], [7.52, 1.51, 10.14], [4.53, 9.12, 9.4], [0.26, 4.4, 2.57], [4.78, 10.07, 3.33], [4.4, 4.35, 10.08], [2.11, 8.93, 3.62], [5.13, 1.29, 5.67], [3.38, 9.87, 1.18], [2.08, 10.47, 9.23], [8.52, 8.73, 2.66], [5.82, 3.05, 7.71], [9.05, 1.4, 2.09], [4.15, 9.48, 6.78], [9.93, 10.27, 4.64], [0.6, 8.26, 5.68], [4.36, 1.42, 9.98], [3.07, 6.99, 9.19]], "Ti": [[3.68, 8.13, 0.34], [1.49, 10.17, 0.65], [3.08, 0.14, 2.99], [6.48, 4.66, 3.64]], "Zr": [[0.72, 7.34, 9.38], [5.94, 0.02, 10.48], [9.8, 4.74, 7.63]]}}, "density": {"method": "The volume that VASP's r²SCAN+rVV10 gave after the learned potential's quench.", "known_error": "It was 4% from the measured density (root mean square) in 45 oxide glasses and dense films.", "g_per_cm3": 8.86}, "thermal_conductivity": {"method": "Calculated by the harmonic theory of Allen and Feldman, in r²SCAN+rVV10 without spin, by our plane-wave PAW DFT code. That relaxed the cell's atoms again at its volume, to 0.003 eV/Å, and found its force constants by perturbation theory, at 500 eV and Γ. They were interpolated to 4×4×4 wavevectors, with the long-ranged forces of the Born charges. A mode's diffusivity sums its couplings to the others by the heat flux, and we gave that sum's delta function a Gaussian's standard deviation of 1.2 meV, which is four spacings of the lower half of the modes. The modes have Bose–Einstein statistics, and the structure is frozen at every temperature. Anharmonicity, the long free paths of sound waves, any electrons' heat and a film's interfaces are left out.", "known_error": "It usually reads low, and it failed its check on films. For about 55 bulk oxide glasses at room temperature, it gave a median 0.8 of the measured value, and 0.65 to 1.1 for eight in ten. About a quarter of those were measured as diffusivities, which we multiplied by our own heat capacities. For 19 oxide and nitride films the median was 0.8 too, but that range was 0.5 to 1.6, and it predicted the changes between one laboratory's films no better than assuming none. In–Zn and In–Ga–Zn oxides read 0.45 to 0.75, and no oxide of Hf or Zr could be checked. Other temperatures are nearly unchecked, and the cold values can be much lower still, as Si₃N₄'s was at 100 K.", "cautions": ["Some of these results are doubtful; see the notes after them."], "at_300_k_w_per_m_k": 0.937, "along_x_y_and_z_at_300_k_w_per_m_k": [0.907, 0.947, 0.957], "by_temperature_w_per_m_k": {"100 K": 0.435, "150 K": 0.617, "200 K": 0.759, "250 K": 0.862, "300 K": 0.937, "400 K": 1.03, "500 K": 1.08, "600 K": 1.11}, "notes_on_the_results": {"cautions": ["In this cell, some interpolated modes away from Γ are imaginary, and are left out."]}}, "dielectric_response": {"method": "Perturbation theory in r²SCAN+rVV10 by our DFT code, on a shifted 2×2×2 mesh, with the ions' part from the harmonic modes at Γ. One soft mode can dominate that part in a cell.", "known_error": "These weren't themselves checked against measurements. In 356 oxide cells both constants were a median 2% above those of a method in VASP, whose static constant erred by about 25% against measured oxides. That one was 1.6 to 1.8 times too high for five of nine films with much La or Zr, and only 0.4 to 0.6 of the four highest measured constants, those of Nb₂O₅, SrTa₂O₆, LaLuO₃ and a bismuth borate.", "electronic_dielectric_constant": 4.78, "static_dielectric_constant": 28.6, "mean_born_charges_e": {"Hf": 5.13, "O": -2.57, "Ti": 5.02, "Zr": 5.24}}, "notes_on_the_results": {"remarks": ["1 of the 6 melts showed Bragg peaks at first, and ended amorphous only when cooled again, faster."]}, "run_times": ["r²SCAN+rVV10 relaxation, perturbation theory with a field and Allen–Feldman sums in our DFT code (99 atoms): 797 s on 16 vCPUs (AMD EPYC)."]}